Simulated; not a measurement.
{"formula": "Li9SrCd3", "space_group": "C2/m", "property": "orbital make-up of the electronic states", "method": {"name": "r²SCAN, with Löwdin's projections of the states", "program": "our DFT code", "known_error": "In our tests on 61 crystals, our DFT code and VASP agreed within 0.05 eV on a centre and 1 point on a share nine times in ten, but another choice of orbitals often changes a share by 10 to 60% of itself, and typically moves a centre by 0.1 eV, or by 0.3 for an early metal's d and 0.7 for a metal's p."}, "notes": ["Our DFT code projects the states on free atoms' orbitals, made orthogonal by Löwdin's method, and our own script averages over energy, so counts and shares are approximate.", "A shell's centre is the mean energy of the middle 80% of its filled states, over all its element's atoms, and its marks are the means around their 10% and 90% points. Its count includes its share of the bonds, so a formally empty shell has one too.", "In our tests against measurement (in arXiv:1505.05245 and arXiv:2007.11150), r²SCAN put the d states of Zn and Cd 1.6 to 3.2 eV too high.", "Energies are from the Fermi level, and states are counted down to −17 eV. A shell may have gaps between its marks, so its centre is a mean and needn't be a level. Weight in a distant band can pull a mark far out, and the centre too.", "Densities of states are of both spins, and are converged to about 5%, except beside narrow peaks and in dips. Those at the Fermi level are averaged over about 0.1 eV, so beside a steep edge they take in its tail.", "The empty d shell of Sr is projected on for the shares, and not for the counts.", "The d shell of Sr is wide enough to take in part of the neighbours' states, so its weight at the Fermi level can be too high.", "The remaining notes are on the crystal's structure and ground state.", "r²SCAN can give a metal moments that are too large, or that the real one lacks, and can choose the wrong order."], "caution": "Some of these results are doubtful; see the notes after them.", "values": {"filled_shells": {"Cd 4d": {"electrons_per_atom": 10.0, "centre_eV": -8.92, "lower_mark_eV": -9.3, "upper_mark_eV": -8.7}}, "states_at_the_fermi_level_per_eV_per_atom": 0.38, "mean_states_per_eV_per_atom_in_ranges_from_the_fermi_level": {"−1.5 to 0 eV": 0.38, "−0.3 to 0 eV": 0.42, "0 to 0.3 eV": 0.39, "0 to 1.5 eV": 0.44}, "shares_at_the_fermi_level_percent": {"Sr 4d": 17, "the rest": 82}, "states_at_the_fermi_level_per_eV_per_atom_of_its_element": {"Sr 4d": 0.85, "Cd 4d": 0.006}}, "structure": {"cell": {"a": 5.743, "b": 14.008, "c": 7.659, "beta": 111.08}, "sites": [["Li", "2a", 0, 0, 0], ["Li", "8j", 0.1176, 0.1145, 0.7279], ["Li", "8j", 0.1578, 0.322, 0.8476], ["Sr", "2d", 0, 0.5, 0.5], ["Cd", "2b", 0, 0.5, 0], ["Cd", "4f", 0.25, 0.25, 0.5]], "relaxed_in": "r²SCAN", "starting_structure": "a calculated one from the Alexandria database"}, "ground_state": {"method": "r²SCAN", "program": "our DFT code", "energy_above_hull_meV_per_atom": 11, "magnetic_order": "ferromagnetic", "kind_of_order_is_decided_in_this_method": false}, "notes_on_the_results": {"notes": ["Within 1.5 eV of the Fermi level the density of states, per eV and atom and averaged over about 0.1 eV, is highest (0.49) at +0.65 eV. Within 1.5 eV of the Fermi level it is lowest (0.30) at −1.35 eV.", "The rest of the states lies in shells that aren't named, such as most elements' outer s, or in no orbital, as between the atoms. At the Fermi level it is so large that the named shells are a poor description. Most metals' empty p shells aren't projected on, so their neighbours' counts and shares take in part of that weight.", "The remaining notes are on the crystal's structure and ground state.", "The magnetic order is undecided, since no order with opposed spins was tried."]}, "run_times": {"this_property": ["Our DFT code, r²SCAN single point with density of states, 2 runs (13 atoms, 375 k-points, 4,761-point k-mesh for the density of states, spin-polarised): 7.9 to 15 min each on 16 vCPUs (Intel Xeon).", "Of these, the runs added for the analysis of the shells (methods run: r²SCAN) used 4.0 vCPU-hours.", "Of these, the runs added for the analysis of the Fermi level (methods run: r²SCAN) used 2.1 vCPU-hours.", "A calculation may also rest on runs that weren't added for it."]}}